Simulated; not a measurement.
{"formula": "HfZrTiNi4As4", "space_group": "Pm", "property": "band gap", "method": {"name": "HSE06, without phonons or spin–orbit coupling, but for the values that name the coupling", "program": "dft", "known_error": "In our tests HSE06 closed several narrow gaps, of up to 0.3 eV, and an optical one of 0.75 eV. A zero can also be false where the real crystal has a lower symmetry."}, "structure": {"cell": {"a": 6.295, "b": 3.756, "c": 7.164, "beta": 90.08}, "sites": [["Hf", "1a", 0, 0, 0], ["Zr", "1b", 0.0607, 0.5, 0.3796], ["Ti", "1b", 0.5525, 0.5, 0.5085], ["Ni", "1a", 0.3807, 0, 0.2505], ["Ni", "1a", 0.8975, 0, 0.6331], ["Ni", "1b", 0.1528, 0.5, 0.7523], ["Ni", "1b", 0.674, 0.5, 0.1282], ["As", "1a", 0.2879, 0, 0.589], ["As", "1a", 0.7543, 0, 0.3186], ["As", "1b", 0.3052, 0.5, 0.0577], ["As", "1b", 0.7591, 0.5, 0.8063]], "relaxed_in": "r²SCAN", "starting_structure": "a calculated one from the Open Quantum Materials Database"}, "values": {"band_gap_eV": 0.0, "band_gap_with_spin_orbit_eV": 0.0}, "ground_state": {"method": "r²SCAN", "program": "dft", "energy_above_hull_meV_per_atom": 14, "band_gap_eV": 0.0, "band_gap_with_spin_orbit_eV": 0.0, "magnetic_order": "none"}, "notes_on_the_results": {"notes": ["The valence and conduction bands overlap, by at least 0.38 eV.", "When HSE06 is made self-consistent with spin–orbit coupling, any gap is still under 0.05 eV."]}, "run_times": {"this_property": ["HSE06 single point with band energies (11 atoms, 105 k-points, bands at 14 k-points): 8.5 min on 16 vCPUs (AMD EPYC).", "HSE06+SOC single point with band energies (11 atoms, 105 k-points, bands at 4 k-points): 24 min on 32 vCPUs (AMD EPYC).", "Together these used 15 vCPU-hours."]}}